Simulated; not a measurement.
{"formula": "Ag2ZnSnTeS3", "space_group": "Cm", "property": "electronic permittivity and Born charges", "method": {"name": "HSE06 perturbation theory, with the ions held, on the structure from r²SCAN+rVV10", "program": "dft", "known_error": "In our tests of HSE06 on 19 crystals without moments, the electronic permittivity was typically 2% from the measured one, and at worst 35% too low."}, "notes": ["The structure's stability wasn't tested in HSE06.", "The values leave out spin–orbit coupling.", "The remaining notes are on the crystal's structure and ground state.", "r²SCAN+rVV10 puts Cu's and Ag's filled d levels too high, so such a compound's gap is typically 0.6 to 1.1 eV too narrow, and can close."], "caution": "Some of these results are doubtful; see the notes after them.", "structure": {"cell": {"a": 8.11, "b": 7.781, "c": 7.404, "beta": 123.28}, "sites": [["Ag", "4b", 0, 0.2048, 0], ["Zn", "2a", 0.4929, 0, 0.458], ["Sn", "2a", 0.9841, 0, 0.4739], ["Te", "2a", 0.3864, 0, 0.7382], ["S", "2a", 0.8362, 0, 0.6823], ["S", "4b", 0.372, 0.2468, 0.2395]], "relaxed_in": "r²SCAN+rVV10", "starting_structure": "a calculated one from the Open Quantum Materials Database"}, "values": {"electronic_permittivity": null, "refractive_index": null, "principal_refractive_indices": null, "birefringence": null, "reflectance_below_the_gap": null, "electronic_polarisability_Å3_per_formula_unit": null, "electronic_permittivity_tensor": null, "born_charges_e": null}, "ground_state": {"method": "r²SCAN+rVV10", "program": "dft", "energy_above_hull_meV_per_atom": 80, "magnetic_order": "none"}, "notes_on_the_results": {"notes": ["The numbers that follow are only as calculated, and are too unsure to count as results. The response to a field didn't converge with the k-points of our usual mesh, and no finer one was run.", "Electronic permittivity ε∞, with the ions held: 6.25 along b, and from 6.58 to 6.84 in the plane of a and c, with a mean of 6.56. Well below the gap and above the vibrations, the mean gives a refractive index of 2.561, and the birefringence is 0.116.", "Born charges in e, as means over directions: Ag +1.13 (principal values +0.99, +1.08 and +1.32), Zn +2.12 (principal values +1.63, +2.36 and +2.38), Sn +3.09, Te −1.31 (principal values −1.88, −1.28 and −0.78), S1 −1.97 (principal values −2.81, −1.75 and −1.35), S2 −2.09 (principal values −2.79, −1.97 and −1.52).", "Where the gap without exact exchange is narrow or closed, as it is here, HSE06's electronic permittivity can be far off."]}, "run_times": {"this_property": ["HSE06 single point (8 atoms, 45 k-points): 26 s on 16 vCPUs (AMD EPYC).", "HSE06 DFPT permittivity and Born charges with their ground state (8 atoms, 45 k-points): 17 min on 16 vCPUs (AMD EPYC).", "Together these used 4.5 vCPU-hours."]}}